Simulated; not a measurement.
{"material": "amorphous Ta₀.₉Si₀.₁O₁.₇₈N₀.₄₅ on GaN", "family": "amorphous insulators on GaN and silicon carbide", "design": {"channel": "GaN", "host": "Ta", "guest": "Si", "share": 0.1, "nitrogen": 0.2}, "what": "one periodic stack of amorphous Ta₀.₉Si₀.₁O₁.₇₈N₀.₄₅ and GaN(0001), with two interfaces", "formula": "Ga120Ta30H18N136O66Si3", "method": "Quenched from the melt with the learned potential PET-MAD, and partly relaxed in r²SCAN with the channel's inner planes held. The barriers use this stack's line-up, HSE06 edges for the channel, and dielectric-dependent PBE0 edges for the vibrating glass. The channel is two mirrored halves, whose backs are capped with hydrogen and face each other across a gap.", "check_against_measurements": {"summary": "Barriers for holes were compared with 18 photoemission values from three groups, mostly of simple oxides on GaN. A change of insulator within one group's values was 0.63 eV off, against 1.03 eV for predicting no change, but among the metal oxides alone it was hardly better than predicting no change. Barriers for electrons failed the same check (1.6 eV off, no better than no change), and oxynitrides, the interface's own dipole and the other properties are unchecked.", "properties": {"barrier for holes": {"bar": "missed, with an error in a change of 0.63 eV, where 0.5 was allowed and predicting no change gives 1.03", "least_change_taken_as_resolved": "0.65 eV"}}, "failed": {"barrier for electrons": "an error in a change of 1.63 eV, against a bar of 0.50 and 1.60 for predicting no change"}}, "known_limit": "Against 12 measured cases on GaN and SiC, ten of this method's conduction edges were within about 0.8 eV, as often high as low. MgO's was about 3 eV too low, and that of an oxide of Al and Ti 1.5 eV too high. So a change in the barrier for electrons between insulators was no better than predicting none.", "caveats": ["By our own rule, a cell is partly crystallised if its cations' strongest Bragg peak is over half a perfect crystal's. Glassy ones have 0.15 to 0.4 of it, and some lie between.", "The hybrid's gaps of these glasses can miss those of real films by about 2 eV either way. Silica's is 9.9 eV against a measured 8.9 (Afanas'ev and Stesmans, 2000), and MgO's barriers on GaN are 2.3 eV for holes and 0.1 for electrons, against a measured 1.2 and 2.8 (Supardan and colleagues, 2019)."], "against_photoemission": "This very pair wasn't compared. In the check's Ta₂O₅ on GaN, the insulator's conduction edge over the channel's valence edge is 0.78 eV above one group's measured value, and the barrier for holes is 0.44 eV above one group's measured value. Nitrogen moves the valence edge, and this design may miss by another amount.", "quench_ps": 13.8, "partly_crystallised": false, "strongest_bragg_peak_of_the_cations": 0.372, "barriers_ev": {"electrons": 1.098, "holes": -0.009}, "r2scan_gap_at_one_k_point_ev": 2.016, "largest_force_left_ev_angstrom": 0.081, "structure_from_learned_potential": {"lattice_angstrom": [[9.567, 5.524, 0.0], [-9.567, 5.524, 0.0], [0.0, 0.0, 45.824]], "sites_fractional": [["Ga", 0.9968, 0.5056, 0.6128], ["Ga", 0.1659, 0.8435, 0.6135], ["Ga", 0.9994, 0.0028, 0.6123], ["Ga", 0.1666, 0.3343, 0.6047], ["Ga", 0.3312, 0.6725, 0.6107], ["Ga", 0.3325, 0.1683, 0.6087], ["Ga", 0.503, 0.4954, 0.6141], ["Ga", 0.6666, 0.8364, 0.6113], ["Ga", 0.4994, 0.0018, 0.6119], ["Ga", 0.6641, 0.3342, 0.6126], ["Ga", 0.8339, 0.6716, 0.6181], ["Ga", 0.832, 0.1688, 0.6104], ["N", 0.1619, 0.6716, 0.5983], ["N", 0.3346, 0.0025, 0.597], ["N", 0.1618, 0.1664, 0.5959], ["N", 0.3364, 0.503, 0.6001], ["N", 0.5012, 0.8358, 0.5975], ["N", 0.5002, 0.3333, 0.5969], ["N", 0.6658, 0.6669, 0.6004], ["N", 0.8345, 0.0031, 0.5976], ["N", 0.6663, 0.1695, 0.5976], ["N", 0.829, 0.5041, 0.5996], ["N", 0.996, 0.835, 0.5992], ["N", 0.0007, 0.3387, 0.5985], ["Ga", 0.1652, 0.6677, 0.5559], ["Ga", 0.3334, 0.9993, 0.5551], ["Ga", 0.1654, 0.1646, 0.5538], ["Ga", 0.3365, 0.5024, 0.5553], ["Ga", 0.5011, 0.8345, 0.5553], ["Ga", 0.5009, 0.3337, 0.5551], ["Ga", 0.6679, 0.6665, 0.557], ["Ga", 0.8339, 0.0001, 0.5553], ["Ga", 0.6657, 0.1671, 0.5554], ["Ga", 0.8321, 0.5013, 0.5567], ["Ga", 0.9988, 0.8324, 0.5566], ["Ga", 0.9983, 0.3343, 0.5548], ["N", 0.0, 0.5, 0.5417], ["N", 0.1667, 0.8333, 0.5417], ["N", 0.0, 0.0, 0.5417], ["N", 0.1667, 0.3333, 0.5417], ["N", 0.3333, 0.6667, 0.5417], ["N", 0.3333, 0.1667, 0.5417], ["N", 0.5, 0.5, 0.5417], ["N", 0.6667, 0.8333, 0.5417], ["N", 0.5, 0.0, 0.5417], ["N", 0.6667, 0.3333, 0.5417], ["N", 0.8333, 0.6667, 0.5417], ["N", 0.8333, 0.1667, 0.5417], ["Ga", 0.0, 0.5, 0.4989], ["Ga", 0.1667, 0.8333, 0.4989], ["Ga", 0.0, 0.0, 0.4989], ["Ga", 0.1667, 0.3333, 0.4989], ["Ga", 0.3333, 0.6667, 0.4989], ["Ga", 0.3333, 0.1667, 0.4989], ["Ga", 0.5, 0.5, 0.4989], ["Ga", 0.6667, 0.8333, 0.4989], ["Ga", 0.5, 0.0, 0.4989], ["Ga", 0.6667, 0.3333, 0.4989], ["Ga", 0.8333, 0.6667, 0.4989], ["Ga", 0.8333, 0.1667, 0.4989], ["N", 0.1667, 0.6667, 0.485], ["N", 0.3333, 1.0, 0.485], ["N", 0.1667, 0.1667, 0.485], ["N", 0.3333, 0.5, 0.485], ["N", 0.5, 0.8333, 0.485], ["N", 0.5, 0.3333, 0.485], ["N", 0.6667, 0.6667, 0.485], ["N", 0.8333, 1.0, 0.485], ["N", 0.6667, 0.1667, 0.485], ["N", 0.8333, 0.5, 0.485], ["N", 0.0, 0.8333, 0.485], ["N", 1.0, 0.3333, 0.485], ["Ga", 0.1667, 0.6667, 0.4423], ["Ga", 0.3333, 1.0, 0.4423], ["Ga", 0.1667, 0.1667, 0.4423], ["Ga", 0.3333, 0.5, 0.4423], ["Ga", 0.5, 0.8333, 0.4423], ["Ga", 0.5, 0.3333, 0.4423], ["Ga", 0.6667, 0.6667, 0.4423], ["Ga", 0.8333, 1.0, 0.4423], ["Ga", 0.6667, 0.1667, 0.4423], ["Ga", 0.8333, 0.5, 0.4423], ["Ga", 0.0, 0.8333, 0.4423], ["Ga", 1.0, 0.3333, 0.4423], ["N", 0.0, 0.5, 0.4283], ["N", 0.1667, 0.8333, 0.4283], ["N", 0.0, 0.0, 0.4283], ["N", 0.1667, 0.3333, 0.4283], ["N", 0.3333, 0.6667, 0.4283], ["N", 0.3333, 0.1667, 0.4283], ["N", 0.5, 0.5, 0.4283], ["N", 0.6667, 0.8333, 0.4283], ["N", 0.5, 0.0, 0.4283], ["N", 0.6667, 0.3333, 0.4283], ["N", 0.8333, 0.6667, 0.4283], ["N", 0.8333, 0.1667, 0.4283], ["Ga", 0.0, 0.5, 0.3856], ["Ga", 0.1667, 0.8333, 0.3856], ["Ga", 0.0, 0.0, 0.3856], ["Ga", 0.1667, 0.3333, 0.3856], ["Ga", 0.3333, 0.6667, 0.3856], ["Ga", 0.3333, 0.1667, 0.3856], ["Ga", 0.5, 0.5, 0.3856], ["Ga", 0.6667, 0.8333, 0.3856], ["Ga", 0.5, 0.0, 0.3856], ["Ga", 0.6667, 0.3333, 0.3856], ["Ga", 0.8333, 0.6667, 0.3856], ["Ga", 0.8333, 0.1667, 0.3856], ["N", 0.1667, 0.6667, 0.3716], ["N", 0.3333, 1.0, 0.3716], ["N", 0.1667, 0.1667, 0.3716], ["N", 0.3333, 0.5, 0.3716], ["N", 0.5, 0.8333, 0.3716], ["N", 0.5, 0.3333, 0.3716], ["N", 0.6667, 0.6667, 0.3716], ["N", 0.8333, 1.0, 0.3716], ["N", 0.6667, 0.1667, 0.3716], ["N", 0.8333, 0.5, 0.3716], ["N", 0.0, 0.8333, 0.3716], ["N", 1.0, 0.3333, 0.3716], ["H", 0.3333, 1.0, 0.3494], ["H", 0.1667, 0.1667, 0.3494], ["H", 0.3333, 0.5, 0.3494], ["H", 0.5, 0.8333, 0.3494], ["H", 0.6667, 0.6667, 0.3494], ["H", 0.6667, 0.1667, 0.3494], ["H", 0.8333, 0.5, 0.3494], ["H", 0.0, 0.8333, 0.3494], ["H", 1.0, 0.3333, 0.3494], ["Ga", 0.0016, 0.506, 0.0006], ["Ga", 0.168, 0.836, 0.0001], ["Ga", 0.9962, 0.9998, 0.0007], ["Ga", 0.167, 0.3312, 0.9984], ["Ga", 0.3331, 0.666, 0.9974], ["Ga", 0.3338, 0.1708, 0.9999], ["Ga", 0.4999, 0.5011, 0.0007], ["Ga", 0.6633, 0.8368, 0.0021], ["Ga", 0.5021, 0.9989, 0.0014], ["Ga", 0.6676, 0.3367, 0.0019], ["Ga", 0.8322, 0.6654, 0.002], ["Ga", 0.8328, 0.1674, 0.9991], ["N", 0.1707, 0.6705, 0.0139], ["N", 0.3354, 0.0029, 0.0137], ["N", 0.1645, 0.1653, 0.0139], ["N", 0.3301, 0.4987, 0.0131], ["N", 0.4959, 0.8314, 0.0148], ["N", 0.4996, 0.3344, 0.0147], ["N", 0.6659, 0.6692, 0.0145], ["N", 0.8314, 0.0034, 0.0149], ["N", 0.6676, 0.1676, 0.0138], ["N", 0.8352, 0.5019, 0.0156], ["N", 0.0012, 0.835, 0.0145], ["N", 0.001, 0.3357, 0.0119], ["Ga", 0.1682, 0.6676, 0.0563], ["Ga", 0.3335, 0.0004, 0.0565], ["Ga", 0.1666, 0.1667, 0.0564], ["Ga", 0.3325, 0.5, 0.0559], ["Ga", 0.4988, 0.8324, 0.057], ["Ga", 0.4997, 0.3333, 0.0569], ["Ga", 0.6664, 0.6668, 0.057], ["Ga", 0.8332, 0.0008, 0.057], ["Ga", 0.6671, 0.1666, 0.0566], ["Ga", 0.834, 0.5004, 0.0575], ["Ga", 0.0007, 0.8339, 0.0568], ["Ga", 0.0005, 0.3336, 0.0558], ["N", 0.0, 0.5, 0.0706], ["N", 0.1667, 0.8333, 0.0706], ["N", 0.0, 0.0, 0.0706], ["N", 0.1667, 0.3333, 0.0706], ["N", 0.3333, 0.6667, 0.0706], ["N", 0.3333, 0.1667, 0.0706], ["N", 0.5, 0.5, 0.0706], ["N", 0.6667, 0.8333, 0.0706], ["N", 0.5, 0.0, 0.0706], ["N", 0.6667, 0.3333, 0.0706], ["N", 0.8333, 0.6667, 0.0706], ["N", 0.8333, 0.1667, 0.0706], ["Ga", 0.0, 0.5, 0.1134], ["Ga", 0.1667, 0.8333, 0.1134], ["Ga", 0.0, 0.0, 0.1134], ["Ga", 0.1667, 0.3333, 0.1134], ["Ga", 0.3333, 0.6667, 0.1134], ["Ga", 0.3333, 0.1667, 0.1134], ["Ga", 0.5, 0.5, 0.1134], ["Ga", 0.6667, 0.8333, 0.1134], ["Ga", 0.5, 0.0, 0.1134], ["Ga", 0.6667, 0.3333, 0.1134], ["Ga", 0.8333, 0.6667, 0.1134], ["Ga", 0.8333, 0.1667, 0.1134], ["N", 0.1667, 0.6667, 0.1273], ["N", 0.3333, 1.0, 0.1273], ["N", 0.1667, 0.1667, 0.1273], ["N", 0.3333, 0.5, 0.1273], ["N", 0.5, 0.8333, 0.1273], ["N", 0.5, 0.3333, 0.1273], ["N", 0.6667, 0.6667, 0.1273], ["N", 0.8333, 1.0, 0.1273], ["N", 0.6667, 0.1667, 0.1273], ["N", 0.8333, 0.5, 0.1273], ["N", 0.0, 0.8333, 0.1273], ["N", 1.0, 0.3333, 0.1273], ["Ga", 0.1667, 0.6667, 0.17], ["Ga", 0.3333, 1.0, 0.17], ["Ga", 0.1667, 0.1667, 0.17], ["Ga", 0.3333, 0.5, 0.17], ["Ga", 0.5, 0.8333, 0.17], ["Ga", 0.5, 0.3333, 0.17], ["Ga", 0.6667, 0.6667, 0.17], ["Ga", 0.8333, 1.0, 0.17], ["Ga", 0.6667, 0.1667, 0.17], ["Ga", 0.8333, 0.5, 0.17], ["Ga", 0.0, 0.8333, 0.17], ["Ga", 1.0, 0.3333, 0.17], ["N", 0.0, 0.5, 0.184], ["N", 0.1667, 0.8333, 0.184], ["N", 0.0, 0.0, 0.184], ["N", 0.1667, 0.3333, 0.184], ["N", 0.3333, 0.6667, 0.184], ["N", 0.3333, 0.1667, 0.184], ["N", 0.5, 0.5, 0.184], ["N", 0.6667, 0.8333, 0.184], ["N", 0.5, 0.0, 0.184], ["N", 0.6667, 0.3333, 0.184], ["N", 0.8333, 0.6667, 0.184], ["N", 0.8333, 0.1667, 0.184], ["Ga", 0.0, 0.5, 0.2267], ["Ga", 0.1667, 0.8333, 0.2267], ["Ga", 0.0, 0.0, 0.2267], ["Ga", 0.1667, 0.3333, 0.2267], ["Ga", 0.3333, 0.6667, 0.2267], ["Ga", 0.3333, 0.1667, 0.2267], ["Ga", 0.5, 0.5, 0.2267], ["Ga", 0.6667, 0.8333, 0.2267], ["Ga", 0.5, 0.0, 0.2267], ["Ga", 0.6667, 0.3333, 0.2267], ["Ga", 0.8333, 0.6667, 0.2267], ["Ga", 0.8333, 0.1667, 0.2267], ["N", 0.1667, 0.6667, 0.2407], ["N", 0.3333, 1.0, 0.2407], ["N", 0.1667, 0.1667, 0.2407], ["N", 0.3333, 0.5, 0.2407], ["N", 0.5, 0.8333, 0.2407], ["N", 0.5, 0.3333, 0.2407], ["N", 0.6667, 0.6667, 0.2407], ["N", 0.8333, 1.0, 0.2407], ["N", 0.6667, 0.1667, 0.2407], ["N", 0.8333, 0.5, 0.2407], ["N", 0.0, 0.8333, 0.2407], ["N", 1.0, 0.3333, 0.2407], ["H", 0.3333, 1.0, 0.2629], ["H", 0.1667, 0.1667, 0.2629], ["H", 0.3333, 0.5, 0.2629], ["H", 0.5, 0.8333, 0.2629], ["H", 0.6667, 0.6667, 0.2629], ["H", 0.6667, 0.1667, 0.2629], ["H", 0.8333, 0.5, 0.2629], ["H", 0.0, 0.8333, 0.2629], ["H", 1.0, 0.3333, 0.2629], ["O", 0.0899, 0.0951, 0.7073], ["N", 0.0289, 0.8437, 0.7721], ["O", 0.6216, 0.3653, 0.8289], ["O", 0.5801, 0.2004, 0.7048], ["O", 0.3231, 0.1006, 0.9064], ["N", 0.3683, 0.4089, 0.9095], ["Ta", 0.6904, 0.0491, 0.781], ["Ta", 0.2445, 0.2342, 0.9302], ["N", 0.4998, 0.0022, 0.6536], ["Ta", 0.5567, 0.3795, 0.6859], ["O", 0.7565, 0.4816, 0.6969], ["N", 0.8404, 0.6815, 0.9605], ["Ta", 0.3323, 0.5031, 0.8748], ["O", 0.5768, 0.5587, 0.7012], ["N", 0.3626, 0.6836, 0.9567], ["N", 0.3047, 0.601, 0.8372], ["O", 0.1763, 0.4932, 0.8978], ["Ta", 0.8118, 0.8172, 0.9424], ["O", 0.9858, 0.2479, 0.8213], ["Ta", 0.0135, 0.9639, 0.8774], ["O", 0.9542, 0.4308, 0.7161], ["O", 0.0892, 0.1367, 0.7851], ["O", 0.7141, 0.6598, 0.748], ["Si", 0.5268, 0.513, 0.9276], ["O", 0.5396, 0.1225, 0.8621], ["Ta", 0.6319, 0.7566, 0.876], ["O", 0.7038, 0.9614, 0.9063], ["O", 0.9466, 0.9798, 0.9617], ["O", 0.8167, 0.8732, 0.7044], ["N", 0.1725, 0.8526, 0.9565], ["Ta", 0.1346, 0.8548, 0.7379], ["O", 0.168, 0.2951, 0.9582], ["O", 0.7423, 0.0692, 0.6989], ["O", 0.8224, 0.1627, 0.6506], ["O", 0.6136, 0.4407, 0.9152], ["O", 0.0152, 0.044, 0.8406], ["O", 0.4349, 0.7077, 0.892], ["N", 0.552, 0.0246, 0.809], ["O", 0.6975, 0.3624, 0.9633], ["O", 0.907, 0.5313, 0.7678], ["Ta", 0.611, 0.5271, 0.823], ["Ta", 0.4412, 0.1583, 0.7392], ["N", 0.9607, 0.7181, 0.7178], ["O", 0.8555, 0.4757, 0.9154], ["O", 0.5944, 0.8436, 0.8437], ["Ta", 0.4941, 0.8019, 0.9323], ["O", 0.0065, 0.4861, 0.85], ["Si", 0.9801, 0.1044, 0.8117], ["O", 0.157, 0.6845, 0.692], ["O", 0.3149, 0.8489, 0.8487], ["O", 0.3914, 0.7642, 0.7869], ["O", 0.3241, 0.7082, 0.6489], ["O", 0.3997, 0.9181, 0.9088], ["Ta", 0.965, 0.562, 0.6892], ["Ta", 0.0103, 0.4852, 0.8909], ["O", 0.4951, 0.9864, 0.9597], ["O", 0.4779, 0.0166, 0.749], ["Ta", 0.5064, 0.5167, 0.7482], ["Ta", 0.5059, 0.1682, 0.8191], ["O", 0.8272, 0.1679, 0.9579], ["Ta", 0.123, 0.4417, 0.8261], ["O", 0.6603, 0.8528, 0.9613], ["O", 0.474, 0.208, 0.7803], ["O", 0.292, 0.1904, 0.6462], ["N", 0.5076, 0.5088, 0.7902], ["O", 0.5187, 0.4477, 0.6518], ["O", 0.2316, 0.7661, 0.7475], ["Ta", 0.0095, 0.6931, 0.939], ["O", 0.2704, 0.9676, 0.7042], ["O", 0.6274, 0.9031, 0.7535], ["O", 0.4302, 0.6342, 0.7393], ["O", 0.0269, 0.2675, 0.7425], ["O", 0.332, 0.0972, 0.836], ["N", 0.8447, 0.6906, 0.6592], ["O", 0.0842, 0.6755, 0.9022], ["O", 0.9458, 0.8313, 0.9136], ["N", 0.7834, 0.2369, 0.7687], ["O", 0.8202, 0.8253, 0.8681], ["Ta", 0.316, 0.8394, 0.673], ["O", 0.1403, 0.9135, 0.8702], ["O", 0.6494, 0.3037, 0.6535], ["O", 0.6473, 0.2147, 0.9173], ["O", 0.9709, 0.493, 0.6524], ["O", 0.6996, 0.8713, 0.6512], ["Ta", 0.3455, 0.005, 0.9414], ["N", 0.3345, 0.1646, 0.9583], ["Ta", 0.357, 0.0057, 0.8729], ["Ta", 0.9523, 0.3854, 0.7569], ["O", 0.4986, 0.4884, 0.9616], ["O", 0.913, 0.2779, 0.8976], ["O", 0.3717, 0.2242, 0.6972], ["O", 0.2087, 0.3518, 0.8517], ["O", 0.0094, 0.0339, 0.6537], ["Ta", 0.4214, 0.7973, 0.8261], ["O", 0.8217, 0.0092, 0.7995], ["O", 0.0185, 0.5601, 0.9616], ["O", 0.7917, 0.6579, 0.8101], ["O", 0.4345, 0.8446, 0.7043], ["N", 0.5375, 0.5728, 0.8585], ["Ta", 0.652, 0.143, 0.6736], ["O", 0.3084, 0.3542, 0.7444], ["N", 0.1928, 0.904, 0.6529], ["O", 0.0895, 0.1188, 0.9042], ["N", 0.6194, 0.6911, 0.9193], ["Si", 0.6992, 0.3749, 0.9293], ["Ta", 0.7863, 0.6878, 0.6974], ["Ta", 0.143, 0.1908, 0.7453], ["O", 0.2431, 0.0715, 0.7488], ["Ta", 0.7702, 0.1443, 0.9201], ["O", 0.1035, 0.4708, 0.7866], ["Ta", 0.8662, 0.6749, 0.771], ["Ta", 0.2002, 0.0635, 0.6755], ["O", 0.5458, 0.3687, 0.7349], ["Ta", 0.8339, 0.9982, 0.6753], ["Ta", 0.4306, 0.8057, 0.7445]]}, "structure_after_r2scan": {"lattice_angstrom": [[9.567, 5.524, 0.0], [-9.567, 5.524, 0.0], [0.0, 0.0, 45.824]], "sites_fractional": [["Ga", 0.9981, 0.5046, 0.6133], ["Ga", 0.1669, 0.8407, 0.6142], ["Ga", 0.0007, 0.0018, 0.6129], ["Ga", 0.1673, 0.333, 0.6055], ["Ga", 0.3318, 0.6694, 0.6108], ["Ga", 0.3331, 0.1667, 0.6089], ["Ga", 0.5046, 0.4925, 0.6147], ["Ga", 0.6663, 0.8333, 0.6113], ["Ga", 0.4995, 0.9993, 0.6123], ["Ga", 0.6649, 0.3315, 0.6126], ["Ga", 0.834, 0.6703, 0.6181], ["Ga", 0.8333, 0.1662, 0.6104], ["N", 0.1632, 0.6698, 0.5984], ["N", 0.3349, 0.0007, 0.5973], ["N", 0.1624, 0.1655, 0.5962], ["N", 0.3379, 0.5006, 0.6], ["N", 0.5011, 0.8336, 0.5976], ["N", 0.5011, 0.3309, 0.5968], ["N", 0.6655, 0.6642, 0.6002], ["N", 0.8352, 0.0002, 0.5976], ["N", 0.667, 0.1668, 0.5977], ["N", 0.8301, 0.5023, 0.5999], ["N", 0.9978, 0.8343, 0.5995], ["N", 0.0013, 0.3376, 0.5986], ["Ga", 0.1653, 0.6677, 0.5561], ["Ga", 0.3334, 0.999, 0.5554], ["Ga", 0.1653, 0.1646, 0.5541], ["Ga", 0.3365, 0.5019, 0.5556], ["Ga", 0.501, 0.8344, 0.5554], ["Ga", 0.501, 0.3334, 0.5552], ["Ga", 0.6676, 0.666, 0.557], ["Ga", 0.834, 0.9996, 0.5555], ["Ga", 0.6657, 0.1667, 0.5556], ["Ga", 0.8323, 0.5012, 0.5569], ["Ga", 0.9992, 0.8325, 0.5568], ["Ga", 0.9987, 0.3344, 0.5551], ["N", 0.0, 0.5, 0.5417], ["N", 0.1667, 0.8333, 0.5417], ["N", 0.0, 0.0, 0.5417], ["N", 0.1667, 0.3333, 0.5417], ["N", 0.3333, 0.6667, 0.5417], ["N", 0.3333, 0.1667, 0.5417], ["N", 0.5, 0.5, 0.5417], ["N", 0.6667, 0.8333, 0.5417], ["N", 0.5, 0.0, 0.5417], ["N", 0.6667, 0.3333, 0.5417], ["N", 0.8333, 0.6667, 0.5417], ["N", 0.8333, 0.1667, 0.5417], ["Ga", 0.0, 0.5, 0.4989], ["Ga", 0.1667, 0.8333, 0.4989], ["Ga", 0.0, 0.0, 0.4989], ["Ga", 0.1667, 0.3333, 0.4989], ["Ga", 0.3333, 0.6667, 0.4989], ["Ga", 0.3333, 0.1667, 0.4989], ["Ga", 0.5, 0.5, 0.4989], ["Ga", 0.6667, 0.8333, 0.4989], ["Ga", 0.5, 0.0, 0.4989], ["Ga", 0.6667, 0.3333, 0.4989], ["Ga", 0.8333, 0.6667, 0.4989], ["Ga", 0.8333, 0.1667, 0.4989], ["N", 0.1667, 0.6667, 0.485], ["N", 0.3333, 1.0, 0.485], ["N", 0.1667, 0.1667, 0.485], ["N", 0.3333, 0.5, 0.485], ["N", 0.5, 0.8333, 0.485], ["N", 0.5, 0.3333, 0.485], ["N", 0.6667, 0.6667, 0.485], ["N", 0.8333, 1.0, 0.485], ["N", 0.6667, 0.1667, 0.485], ["N", 0.8333, 0.5, 0.485], ["N", 0.0, 0.8333, 0.485], ["N", 1.0, 0.3333, 0.485], ["Ga", 0.1667, 0.6667, 0.4423], ["Ga", 0.3333, 1.0, 0.4423], ["Ga", 0.1667, 0.1667, 0.4423], ["Ga", 0.3333, 0.5, 0.4423], ["Ga", 0.5, 0.8333, 0.4423], ["Ga", 0.5, 0.3333, 0.4423], ["Ga", 0.6667, 0.6667, 0.4423], ["Ga", 0.8333, 1.0, 0.4423], ["Ga", 0.6667, 0.1667, 0.4423], ["Ga", 0.8333, 0.5, 0.4423], ["Ga", 0.0, 0.8333, 0.4423], ["Ga", 1.0, 0.3333, 0.4423], ["N", 0.0, 0.5, 0.4283], ["N", 0.1667, 0.8333, 0.4283], ["N", 0.0, 0.0, 0.4283], ["N", 0.1667, 0.3333, 0.4283], ["N", 0.3333, 0.6667, 0.4283], ["N", 0.3333, 0.1667, 0.4283], ["N", 0.5, 0.5, 0.4283], ["N", 0.6667, 0.8333, 0.4283], ["N", 0.5, 0.0, 0.4283], ["N", 0.6667, 0.3333, 0.4283], ["N", 0.8333, 0.6667, 0.4283], ["N", 0.8333, 0.1667, 0.4283], ["Ga", 0.0, 0.5, 0.3856], ["Ga", 0.1667, 0.8333, 0.3856], ["Ga", 0.0, 0.0, 0.3856], ["Ga", 0.1667, 0.3333, 0.3856], ["Ga", 0.3333, 0.6667, 0.3856], ["Ga", 0.3333, 0.1667, 0.3856], ["Ga", 0.5, 0.5, 0.3856], ["Ga", 0.6667, 0.8333, 0.3856], ["Ga", 0.5, 0.0, 0.3856], ["Ga", 0.6667, 0.3333, 0.3856], ["Ga", 0.8333, 0.6667, 0.3856], ["Ga", 0.8333, 0.1667, 0.3856], ["N", 0.1667, 0.6667, 0.3716], ["N", 0.3333, 1.0, 0.3716], ["N", 0.1667, 0.1667, 0.3716], ["N", 0.3333, 0.5, 0.3716], ["N", 0.5, 0.8333, 0.3716], ["N", 0.5, 0.3333, 0.3716], ["N", 0.6667, 0.6667, 0.3716], ["N", 0.8333, 1.0, 0.3716], ["N", 0.6667, 0.1667, 0.3716], ["N", 0.8333, 0.5, 0.3716], ["N", 0.0, 0.8333, 0.3716], ["N", 1.0, 0.3333, 0.3716], ["H", 0.3333, 1.0, 0.3494], ["H", 0.1667, 0.1667, 0.3494], ["H", 0.3333, 0.5, 0.3494], ["H", 0.5, 0.8333, 0.3494], ["H", 0.6667, 0.6667, 0.3494], ["H", 0.6667, 0.1667, 0.3494], ["H", 0.8333, 0.5, 0.3494], ["H", 0.0, 0.8333, 0.3494], ["H", 1.0, 0.3333, 0.3494], ["Ga", 0.0017, 0.5037, 0.0007], ["Ga", 0.1676, 0.8336, 0.9999], ["Ga", 0.9963, 0.9976, 0.0008], ["Ga", 0.1675, 0.3286, 0.9979], ["Ga", 0.3334, 0.6641, 0.9974], ["Ga", 0.3344, 0.1683, 0.9996], ["Ga", 0.5003, 0.4989, 0.0004], ["Ga", 0.6641, 0.8352, 0.0016], ["Ga", 0.5022, 0.9975, 0.0015], ["Ga", 0.6681, 0.3352, 0.0017], ["Ga", 0.8331, 0.6637, 0.0019], ["Ga", 0.8332, 0.1661, 0.999], ["N", 0.1711, 0.6689, 0.0139], ["N", 0.335, 0.0005, 0.0138], ["N", 0.1651, 0.1636, 0.0138], ["N", 0.3307, 0.4967, 0.0129], ["N", 0.4971, 0.8301, 0.0147], ["N", 0.5001, 0.3325, 0.0146], ["N", 0.6663, 0.6676, 0.0142], ["N", 0.8317, 0.002, 0.0148], ["N", 0.6681, 0.1663, 0.0138], ["N", 0.8355, 0.5002, 0.0156], ["N", 0.0016, 0.8333, 0.0145], ["N", 0.0019, 0.3339, 0.0119], ["Ga", 0.1682, 0.6675, 0.0563], ["Ga", 0.3333, 0.0001, 0.0564], ["Ga", 0.1667, 0.1666, 0.0563], ["Ga", 0.3325, 0.4997, 0.0558], ["Ga", 0.499, 0.8323, 0.0568], ["Ga", 0.4997, 0.3331, 0.0568], ["Ga", 0.6664, 0.6666, 0.0568], ["Ga", 0.8331, 0.0006, 0.0569], ["Ga", 0.6672, 0.1665, 0.0565], ["Ga", 0.8339, 0.5003, 0.0574], ["Ga", 0.0007, 0.8337, 0.0568], ["Ga", 0.0007, 0.3333, 0.0557], ["N", 0.0, 0.5, 0.0706], ["N", 0.1667, 0.8333, 0.0706], ["N", 0.0, 0.0, 0.0706], ["N", 0.1667, 0.3333, 0.0706], ["N", 0.3333, 0.6667, 0.0706], ["N", 0.3333, 0.1667, 0.0706], ["N", 0.5, 0.5, 0.0706], ["N", 0.6667, 0.8333, 0.0706], ["N", 0.5, 0.0, 0.0706], ["N", 0.6667, 0.3333, 0.0706], ["N", 0.8333, 0.6667, 0.0706], ["N", 0.8333, 0.1667, 0.0706], ["Ga", 0.0, 0.5, 0.1134], ["Ga", 0.1667, 0.8333, 0.1134], ["Ga", 0.0, 0.0, 0.1134], ["Ga", 0.1667, 0.3333, 0.1134], ["Ga", 0.3333, 0.6667, 0.1134], ["Ga", 0.3333, 0.1667, 0.1134], ["Ga", 0.5, 0.5, 0.1134], ["Ga", 0.6667, 0.8333, 0.1134], ["Ga", 0.5, 0.0, 0.1134], ["Ga", 0.6667, 0.3333, 0.1134], ["Ga", 0.8333, 0.6667, 0.1134], ["Ga", 0.8333, 0.1667, 0.1134], ["N", 0.1667, 0.6667, 0.1273], ["N", 0.3333, 1.0, 0.1273], ["N", 0.1667, 0.1667, 0.1273], ["N", 0.3333, 0.5, 0.1273], ["N", 0.5, 0.8333, 0.1273], ["N", 0.5, 0.3333, 0.1273], ["N", 0.6667, 0.6667, 0.1273], ["N", 0.8333, 1.0, 0.1273], ["N", 0.6667, 0.1667, 0.1273], ["N", 0.8333, 0.5, 0.1273], ["N", 0.0, 0.8333, 0.1273], ["N", 1.0, 0.3333, 0.1273], ["Ga", 0.1667, 0.6667, 0.17], ["Ga", 0.3333, 1.0, 0.17], ["Ga", 0.1667, 0.1667, 0.17], ["Ga", 0.3333, 0.5, 0.17], ["Ga", 0.5, 0.8333, 0.17], ["Ga", 0.5, 0.3333, 0.17], ["Ga", 0.6667, 0.6667, 0.17], ["Ga", 0.8333, 1.0, 0.17], ["Ga", 0.6667, 0.1667, 0.17], ["Ga", 0.8333, 0.5, 0.17], ["Ga", 0.0, 0.8333, 0.17], ["Ga", 1.0, 0.3333, 0.17], ["N", 0.0, 0.5, 0.184], ["N", 0.1667, 0.8333, 0.184], ["N", 0.0, 0.0, 0.184], ["N", 0.1667, 0.3333, 0.184], ["N", 0.3333, 0.6667, 0.184], ["N", 0.3333, 0.1667, 0.184], ["N", 0.5, 0.5, 0.184], ["N", 0.6667, 0.8333, 0.184], ["N", 0.5, 0.0, 0.184], ["N", 0.6667, 0.3333, 0.184], ["N", 0.8333, 0.6667, 0.184], ["N", 0.8333, 0.1667, 0.184], ["Ga", 0.0, 0.5, 0.2267], ["Ga", 0.1667, 0.8333, 0.2267], ["Ga", 0.0, 0.0, 0.2267], ["Ga", 0.1667, 0.3333, 0.2267], ["Ga", 0.3333, 0.6667, 0.2267], ["Ga", 0.3333, 0.1667, 0.2267], ["Ga", 0.5, 0.5, 0.2267], ["Ga", 0.6667, 0.8333, 0.2267], ["Ga", 0.5, 0.0, 0.2267], ["Ga", 0.6667, 0.3333, 0.2267], ["Ga", 0.8333, 0.6667, 0.2267], ["Ga", 0.8333, 0.1667, 0.2267], ["N", 0.1667, 0.6667, 0.2407], ["N", 0.3333, 1.0, 0.2407], ["N", 0.1667, 0.1667, 0.2407], ["N", 0.3333, 0.5, 0.2407], ["N", 0.5, 0.8333, 0.2407], ["N", 0.5, 0.3333, 0.2407], ["N", 0.6667, 0.6667, 0.2407], ["N", 0.8333, 1.0, 0.2407], ["N", 0.6667, 0.1667, 0.2407], ["N", 0.8333, 0.5, 0.2407], ["N", 0.0, 0.8333, 0.2407], ["N", 1.0, 0.3333, 0.2407], ["H", 0.3333, 1.0, 0.2629], ["H", 0.1667, 0.1667, 0.2629], ["H", 0.3333, 0.5, 0.2629], ["H", 0.5, 0.8333, 0.2629], ["H", 0.6667, 0.6667, 0.2629], ["H", 0.6667, 0.1667, 0.2629], ["H", 0.8333, 0.5, 0.2629], ["H", 0.0, 0.8333, 0.2629], ["H", 1.0, 0.3333, 0.2629], ["O", 0.0956, 0.0636, 0.7093], ["N", 0.0404, 0.8242, 0.7711], ["O", 0.6323, 0.3586, 0.8293], ["O", 0.5862, 0.1903, 0.7045], ["O", 0.3201, 0.0903, 0.9063], ["N", 0.3676, 0.4, 0.9092], ["Ta", 0.6781, 0.0309, 0.7786], ["Ta", 0.2425, 0.2253, 0.9298], ["N", 0.5006, 0.9919, 0.6538], ["Ta", 0.5599, 0.3668, 0.6856], ["O", 0.7625, 0.4717, 0.6961], ["N", 0.8405, 0.6745, 0.9604], ["Ta", 0.3351, 0.4926, 0.8735], ["O", 0.5776, 0.5423, 0.7014], ["N", 0.3637, 0.681, 0.9568], ["N", 0.3057, 0.5927, 0.837], ["O", 0.1777, 0.4829, 0.8968], ["Ta", 0.8136, 0.8097, 0.9419], ["O", 0.9858, 0.2365, 0.8204], ["Ta", 0.013, 0.9544, 0.8771], ["O", 0.9596, 0.4108, 0.7153], ["O", 0.0786, 0.1073, 0.7855], ["O", 0.7139, 0.6401, 0.7479], ["Si", 0.5259, 0.5029, 0.9275], ["O", 0.541, 0.1149, 0.8627], ["Ta", 0.6319, 0.7437, 0.876], ["O", 0.7012, 0.953, 0.9067], ["O", 0.9463, 0.9706, 0.962], ["O", 0.8152, 0.8611, 0.7049], ["N", 0.1714, 0.8437, 0.9567], ["Ta", 0.1452, 0.8393, 0.7371], ["O", 0.1681, 0.2883, 0.958], ["O", 0.7442, 0.0595, 0.6986], ["O", 0.8253, 0.1548, 0.6503], ["O", 0.6124, 0.4302, 0.9151], ["O", 0.0046, 0.0301, 0.8407], ["O", 0.4366, 0.6974, 0.8916], ["N", 0.5526, 0.0155, 0.8098], ["O", 0.6994, 0.3586, 0.9632], ["O", 0.913, 0.5111, 0.7667], ["Ta", 0.623, 0.52, 0.8229], ["Ta", 0.4508, 0.1434, 0.7398], ["N", 0.9597, 0.7024, 0.7185], ["O", 0.8573, 0.4677, 0.915], ["O", 0.5964, 0.834, 0.844], ["Ta", 0.494, 0.7921, 0.9316], ["O", 0.0068, 0.4746, 0.8488], ["Si", 0.968, 0.0872, 0.8114], ["O", 0.1611, 0.681, 0.6953], ["O", 0.3173, 0.8397, 0.8492], ["O", 0.4166, 0.7574, 0.7868], ["O", 0.3218, 0.6927, 0.6495], ["O", 0.3976, 0.909, 0.909], ["Ta", 0.9688, 0.549, 0.691], ["Ta", 0.0122, 0.4755, 0.8898], ["O", 0.4947, 0.9844, 0.9602], ["O", 0.5029, 0.0104, 0.7501], ["Ta", 0.5087, 0.4952, 0.7491], ["Ta", 0.5115, 0.1613, 0.8199], ["O", 0.8287, 0.1636, 0.958], ["Ta", 0.1254, 0.4301, 0.8253], ["O", 0.6612, 0.8451, 0.9608], ["O", 0.4833, 0.1973, 0.7803], ["O", 0.2896, 0.1768, 0.6465], ["N", 0.5127, 0.4931, 0.7907], ["O", 0.5178, 0.4347, 0.6516], ["O", 0.2487, 0.7599, 0.7488], ["Ta", 0.0102, 0.6842, 0.9383], ["O", 0.2908, 0.9629, 0.7045], ["O", 0.636, 0.8822, 0.7512], ["O", 0.4251, 0.6062, 0.7392], ["O", 0.0372, 0.2491, 0.7416], ["O", 0.3353, 0.0904, 0.836], ["N", 0.8368, 0.6866, 0.659], ["O", 0.0851, 0.666, 0.9018], ["O", 0.9497, 0.8223, 0.9138], ["N", 0.7909, 0.2199, 0.7684], ["O", 0.82, 0.8109, 0.8688], ["Ta", 0.3217, 0.8261, 0.6739], ["O", 0.1397, 0.9051, 0.8694], ["O", 0.6517, 0.294, 0.653], ["O", 0.6478, 0.2063, 0.9176], ["O", 0.9804, 0.4959, 0.653], ["O", 0.6939, 0.8604, 0.6512], ["Ta", 0.3442, 0.9965, 0.9413], ["N", 0.3326, 0.1561, 0.9581], ["Ta", 0.3566, 0.9974, 0.8725], ["Ta", 0.9607, 0.3656, 0.7563], ["O", 0.4949, 0.4779, 0.9615], ["O", 0.9145, 0.2702, 0.8974], ["O", 0.3755, 0.214, 0.6974], ["O", 0.2152, 0.343, 0.8498], ["O", 0.0094, 0.0275, 0.6543], ["Ta", 0.4272, 0.7919, 0.8263], ["O", 0.8103, 0.9947, 0.799], ["O", 0.0166, 0.5527, 0.9618], ["O", 0.7998, 0.6448, 0.8079], ["O", 0.4431, 0.8291, 0.7039], ["N", 0.5415, 0.5623, 0.8584], ["Ta", 0.6569, 0.1341, 0.673], ["O", 0.3136, 0.3264, 0.748], ["N", 0.1934, 0.8891, 0.6543], ["O", 0.0867, 0.1095, 0.904], ["N", 0.6194, 0.6803, 0.9194], ["Si", 0.7016, 0.3677, 0.929], ["Ta", 0.7849, 0.6759, 0.6976], ["Ta", 0.1455, 0.1647, 0.747], ["O", 0.2534, 0.0505, 0.75], ["Ta", 0.772, 0.1375, 0.9201], ["O", 0.1133, 0.4559, 0.7852], ["Ta", 0.8748, 0.6568, 0.7685], ["Ta", 0.2078, 0.0515, 0.6765], ["O", 0.5539, 0.3535, 0.7348], ["Ta", 0.8315, 0.9829, 0.6753], ["Ta", 0.441, 0.7831, 0.7439]]}, "definitions": "The barrier for holes is the channel's valence edge less the insulator's, and that for electrons is the insulator's conduction edge less the channel's. By our own rule, the glass's valence edge passes over one filled level for every 20 anions, which in oxides usually puts it 0.2 to 0.7 eV under the highest, and with nitrogen can put it further. Its conduction edge passes over up to as many empty levels that are spread over fewer than ten atoms.", "run_times": ["r²SCAN and HSE06 on the channel's crystal (4 atoms): 11 s on 16 vCPUs (Intel Xeon).", "melt, quench and vibrations of the glass with PET-MAD, 6 runs (100 atoms): 990 to 1,736 s each on 4 vCPUs (AMD EPYC, Intel Xeon).", "r²SCAN relaxation of the glass in the DFT code, 6 runs (100 atoms): 246 to 789 s each on 16 vCPUs (Intel Xeon).", "levels of the glass in the DFT code, once with HSE06 and twice with dielectric-dependent PBE0, 6 runs (100 atoms): 361 to 984 s each on 16 vCPUs (Intel Xeon).", "melt and quench of the insulator on the channel with PET-MAD, 10 runs (283 atoms): 893 to 1,478 s each on 16 vCPUs (AMD EPYC, Intel Xeon).", "r²SCAN relaxation of the stack in the DFT code, 10 runs (373 atoms): 427 to 1,465 s each on 16 vCPUs (Intel Xeon)."]}